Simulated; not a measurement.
{"formula": "Sb2Te2S", "space_group": "R-3m", "property": "refractive index and optical absorption", "method": {"name": "r²SCAN with spin–orbit coupling, by independent particles, with the shift that would give HSE06's gap without the coupling, and without excitons, local fields or phonons", "program": "dft"}, "notes": ["Optical spectrum by independent particles, in the DFT code with r²SCAN and spin–orbit coupling, on the structure that r²SCAN+rVV10 relaxed, without excitons, local fields or phonons. Each transition is smeared by 0.1 eV, which limits how well an onset is placed.", "The remaining notes are on the crystal's structure and ground state.", "Without spin–orbit coupling, a narrow gap in r²SCAN+rVV10 of a compound of Sb, Te, Hg or Tl can be too wide as well as too narrow.", "With spin–orbit coupling a gap in r²SCAN+rVV10 is usually too narrow, so it needn't be nearer the real one than the gap without."], "caution": "Some of these results are doubtful; see the notes after them.", "values": {"refractive_index_at_589_nm": null, "onset_of_direct_absorption_at_1_per_μm_eV": null}, "structure": {"cell": {"a": 4.156, "c": 30.057}, "sites": [["Sb", "6c", 0, 0, 0.3887], ["Te", "6c", 0, 0, 0.22], ["S", "3a", 0, 0, 0]], "relaxed_in": "r²SCAN+rVV10", "starting_structure": "a calculated one from the Alexandria database"}, "ground_state": {"method": "r²SCAN+rVV10", "program": "dft", "energy_above_hull_meV_per_atom": 2, "magnetic_order": "none"}, "notes_on_the_results": {"notes": ["Since the unshifted direct gap with the coupling is so narrow, none of the figures in these notes is given as a value.", "Every transition is moved up by 0.16 eV, which without the coupling would make the least direct gap 0.46 eV, as in HSE06. The coupling narrows r²SCAN's least direct gap by 0.28 eV, to 0.02 eV, which the shift makes 0.17 eV. It narrows r²SCAN's band gap by 0.28 eV, and the same change turns the 0.46 eV in HSE06 into 0.17 eV.", "Averaged over polarisations, absorption reaches 1 per μm (10⁴ cm⁻¹) at 0.17 eV, which is at the band gap of 0.17 eV, and 10 per μm at 0.17 eV. At 589 nm (2.10 eV) it is 73 per μm.", "All polarisations reach 1 per μm together, at 0.17 eV.", "Up to 7 eV, the mean ε₂ has a peak of 38 at 2.6 eV.", "With the ions held, the mean permittivity is 218.82 in the static limit, for a long-wave index of 14.79 and a birefringence of 4.689. At 589 nm the mean refractive index is 5.30 (5.24 across c and 5.83 along c), with a birefringence of 0.593. That photon's energy lies above the direct gap, so the index there is the real part of a complex one, and can change fast with the wavelength. The mean index doesn't rise from 656 nm to 486, where it is 5.97 and 4.76, so it has no Abbe number.", "Sunlight (AM1.5G) offers 69.0 mA/cm² above the band gap of 0.17 eV, of which a film 500 nm thick on a mirror, with no reflection at its front, absorbs 68.2. With only the radiative loss of a perfect absorber with that gap, the film's efficiency would be 0.9%.", "Without the coupling, by the same functional and shift, absorption would reach 1 per μm at 0.79 eV, which is 0.33 eV above its band gap of 0.46 eV; the spread between polarisations would be 0.15 eV; at 589 nm the absorption would be 69 per μm and the index 5.60; the film's efficiency would be 11.0%.", "Local fields would lower the index and the absorption most for light polarised perpendicular to its layers. The shift exceeds the unshifted direct gap with the coupling, so the strength of the absorption near the edge is uncertain. With the coupling the unshifted direct gap is under 0.15 eV. In this sum one k-point at so narrow a gap stands for its whole cell of the mesh, or is missed, so the absorption near the edge and the permittivity can be out several times over."], "on_the_method": {"known_error": "Our tests don't cover a spectrum that fails its checks."}}, "run_times": {"this_property": ["r²SCAN single point, 2 runs (5 atoms): 2 s (100 k-points) and 5 s (338 k-points) on 4 vCPUs (AMD EPYC).", "r²SCAN single point with band energies, 3 runs (5 atoms, 169 k-points): from 3 s (bands at 3 k-points) to 8 s (bands at 88 k-points) on 4 vCPUs (AMD EPYC), summing to 14 s.", "HSE06 single point with band energies, 2 runs (5 atoms, 100 k-points): 35 s (bands at 3 k-points) and 36 s (bands at 4 k-points) on 16 vCPUs (AMD EPYC).", "r²SCAN+SOC single point with band energies (5 atoms, 100 k-points, with a search for the band edges): 18 s on 16 vCPUs (AMD EPYC).", "r²SCAN+SOC ground state and band symmetries (5 atoms, 6×6×6 k-mesh): 11 s on 16 vCPUs (AMD EPYC).", "r²SCAN+SOC single point with independent-particle optics (5 atoms, 512 k-points, 4,096-point k-mesh for the optics, 54 empty bands): 8.2 min on 16 vCPUs (AMD EPYC).", "r²SCAN single point with independent-particle optics (5 atoms, 512 k-points, 4,096-point k-mesh for the optics, 27 empty bands): 38 s on 16 vCPUs (AMD EPYC).", "r²SCAN single point with independent-particle optics (5 atoms, 338 k-points, 27 empty bands): 18 min on 4 vCPUs (AMD EPYC).", "Together these used 4.0 vCPU-hours."]}}